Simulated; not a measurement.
{"formula": "BaYbFe4O7", "space_group": "P2_1", "property": "band gap", "method": {"name": "HSE06, without phonons or spin–orbit coupling", "program": "dft", "known_error": "In our tests on 44 magnetic insulators of 3d metals, HSE06 missed the measured gap, mostly an edge of absorption, by 0.7 eV on average, and was usually too wide."}, "notes": ["The least direct gap is taken within one spin.", "HSE06's band edges were sought on its k-mesh, at points where the ground state's bands lie at or near their edges, and where its own levels pointed to a narrower gap. So a place that symmetry doesn't fix is usually taken from those bands, and is only rough.", "HSE06 can hold up moments and open a false gap in a compound that is really a metal, as many with one d electron or a mixed valence are.", "Spin–orbit coupling, which is left out, splits a partly filled f shell, and may change this gap markedly.", "Coordinates of k are in the reciprocal axes of the conventional cell.", "The remaining notes are on the crystal's structure and ground state.", "r²SCAN binds trivalent Yb too weakly, by about 0.6 eV for each Yb atom beyond its usual error, and divalent YbCl₂ by 0.4, in our tests against measurement. It also puts Yb's filled 4f levels too high, which narrows the gap of a compound of divalent Yb or closes it.", "r²SCAN+U can choose the wrong magnetic order, or give one to a crystal that really has none.", "With a U, an order of the d orbitals can distort a crystal far more than it really does."], "caution": "The crystal's structure or ground state is in some doubt; see the notes after the results.", "structure": {"cell": {"a": 6.232, "b": 9.126, "c": 6.285, "beta": 91.11}, "sites": [["Ba", "2a", 0.2363, 0, 0.2676], ["Yb", "2a", 0.2447, 0.2521, 0.7501], ["Fe", "2a", 0.0113, 0.8738, 0.771], ["Fe", "2a", 0.2384, 0.6273, 0.4911], ["Fe", "2a", 0.2845, 0.6313, 0.9715], ["Fe", "2a", 0.4987, 0.8706, 0.7339], ["O", "2a", 0.0279, 0.243, 0.4579], ["O", "2a", 0.0488, 0.7795, 0.0383], ["O", "2a", 0.2254, 0.4968, 0.7379], ["O", "2a", 0.2352, 0.4969, 0.2322], ["O", "2a", 0.2458, 0.0007, 0.7197], ["O", "2a", 0.4356, 0.2199, 0.0527], ["O", "2a", 0.461, 0.7716, 0.4431]], "relaxed_in": "r²SCAN+U (U = 2.5 eV on Fe)", "starting_structure": "a calculated one from the Materials Project"}, "values": {"band_gap_eV": 2.15, "gap_type": "between opposite spins", "valence_top_at": "zone-boundary point k = (0.5, 0, −0.5)", "conduction_bottom_at": "Γ", "least_direct_gap_eV": 2.24, "least_direct_gap_at": "near k = (0.36, 0, 0.26)", "band_gap_with_spin_orbit_eV": null, "sizes_of_the_largest_moments_within_atomic_spheres_μB": {"Fe": 3.75, "Yb": 0.98, "O": 0.19}}, "ground_state": {"method": "r²SCAN+U", "program": "dft", "energy_above_hull_meV_per_atom": 30, "band_gap_eV": 0.15, "band_gap_with_spin_orbit_eV": 0.16, "magnetic_order": "ferrimagnetic"}, "notes_on_the_results": {"notes": ["The valence top is in the spin of the negative moments, and the conduction bottom in the other.", "HSE06 with spin–orbit coupling isn't set up here for magnets. The change that the coupling makes in r²SCAN+U would leave a gap of 2.16 eV, but what it does to this partly filled shell there needn't hold in HSE06.", "The remaining notes are on the crystal's structure and ground state.", "The crystal's relaxation began in space group I-4 with 13 atoms in the primitive cell, and didn't keep that symmetry.", "One compound that might be among its lowest competing phases, Yb₄Fe₉O₁₇ (structure by analogy, space group C2, with 30 atoms in its primitive cell), went uncalculated, so the energy above the hull may be too low.", "The lowest calculated mixture of competing phases rests on the fitted energy of Fe, with which that metal's compounds are usually off by 0.1 eV for each of its atoms, and seldom by over 0.3. Alloys and other metal-rich compounds of Fe are left out in r²SCAN+U, and one of them might lower the mixture.", "Against the structure on which the magnetic orders were first compared, the lowest one's relaxation strains the crystal by up to 2.4% and shifts atoms by up to 0.20 Å.", "The ground state's band edges weren't searched for again with spin–orbit coupling, so its gap with that may be too wide."]}, "run_times": {"this_property": ["HSE06 single point with band energies, 3 runs (26 atoms, 24 k-points, spin-polarised): from 42 min (bands at 10 k-points) to 57 min (bands at 9 k-points) on 16 vCPUs (AMD EPYC), summing to 2.6 h."]}}